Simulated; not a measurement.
{"formula": "Ti2FeB2", "space_group": "Cmmm", "property": "orbital make-up of the electronic states", "method": {"name": "r²SCAN, with Löwdin's projections of the states", "program": "our DFT code", "known_error": "In our tests on 61 crystals, our DFT code and VASP agreed within 0.05 eV on a centre and 1 point on a share nine times in ten, but another choice of orbitals often changes a share by 10 to 60% of itself, and typically moves a centre by 0.1 eV, or by 0.3 for an early metal's d and 0.7 for a metal's p."}, "notes": ["Our DFT code projects the states on free atoms' orbitals, made orthogonal by Löwdin's method, and our own script averages over energy, so counts and shares are approximate.", "A shell's centre is the mean energy of the middle 80% of its filled states, over all its element's atoms, and its marks are the means around their 10% and 90% points. Its count includes its share of the bonds, so a formally empty shell has one too.", "Energies are from the Fermi level, and states are counted down to −12 eV, or −17 for Ti 3d and B 2p. A shell may have gaps between its marks, so its centre is a mean and needn't be a level. Weight in a distant band can pull a mark far out, and the centre too.", "Densities of states are of both spins, and are converged to about 5%, except beside narrow peaks and in dips. Those at the Fermi level are averaged over about 0.1 eV, so beside a steep edge they take in its tail.", "The rest of the states lies in shells that aren't named, such as most elements' outer s, or in no orbital, as between the atoms. Most metals' empty p shells aren't projected on, so their neighbours' counts and shares take in part of that weight.", "The remaining notes are on the crystal's structure and ground state.", "r²SCAN puts the magnetic metals Cr, Fe and Co too low in energy beside many of their compounds, so one that has been made can seem unstable, most of all where that element is among its competing phases.", "r²SCAN can give a metal moments that are too large, or that the real one lacks, and can choose the wrong order."], "structure": {"cell": {"a": 3.021, "b": 10.93, "c": 3.161}, "sites": [["Ti", "4i", 0, 0.1332, 0], ["Fe", "2c", 0.5, 0, 0.5], ["B", "4j", 0, 0.2929, 0.5]], "relaxed_in": "r²SCAN", "starting_structure": "a calculated one from the Open Quantum Materials Database"}, "values": {"filled_shells": {"Ti 3d": {"electrons_per_atom": 2.9, "centre_eV": -2.28, "lower_mark_eV": -5.7, "upper_mark_eV": -0.6}, "Fe 3d": {"electrons_per_atom": 6.8, "centre_eV": -1.91, "lower_mark_eV": -3.4, "upper_mark_eV": -0.7}, "B 2p": {"electrons_per_atom": 2.7, "centre_eV": -3.9, "lower_mark_eV": -8.1, "upper_mark_eV": -1.4}}, "states_at_the_fermi_level_per_eV_per_atom": 0.43, "mean_states_per_eV_per_atom_in_ranges_from_the_fermi_level": {"−1.5 to 0 eV": 0.68, "−0.3 to 0 eV": 0.45, "0 to 0.3 eV": 0.42, "0 to 1.5 eV": 0.47}, "shares_at_the_fermi_level_percent": {"Ti 3d": 52, "Fe 3d": 32, "B 2p": 9, "the rest": 7}, "states_at_the_fermi_level_per_eV_per_atom_of_its_element": {"Ti 3d": 0.55, "Fe 3d": 0.69, "B 2p": 0.093}}, "ground_state": {"method": "r²SCAN", "program": "our DFT code", "energy_above_hull_meV_per_atom": 34, "magnetic_order": "antiferromagnetic"}, "notes_on_the_results": {"notes": ["Within 1.5 eV of the Fermi level the density of states, per eV and atom and averaged over about 0.1 eV, is highest (1.31) at the lower end of that range. Within 1.5 eV of the Fermi level it is lowest (0.34) at +0.50 eV.", "The remaining notes are on the crystal's structure and ground state.", "Another structure of this formula, one from Alexandria in space group P4/mbm, lies 18 meV per atom below the crystal."]}, "run_times": {"this_property": ["Our DFT code, r²SCAN single point with density of states (10 atoms, 528 k-points, 2,772-point k-mesh for the density of states, spin-polarised): 20 s on 16 vCPUs (AMD EPYC)."]}}